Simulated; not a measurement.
{"formula": "Nb2Ga3Ge", "space_group": "C2/m", "property": "orbital make-up of the electronic states", "method": {"name": "r²SCAN, with Löwdin's projections of the states", "program": "our DFT code", "known_error": "In our tests on 61 crystals, our DFT code and VASP agreed within 0.05 eV on a centre and 1 point on a share nine times in ten, but another choice of orbitals often changes a share by 10 to 60% of itself, and typically moves a centre by 0.1 eV, or by 0.3 for an early metal's d and 0.7 for a metal's p."}, "notes": ["Our DFT code projects the states on free atoms' orbitals, made orthogonal by Löwdin's method, and our own script averages over energy, so counts and shares are approximate.", "A shell's centre is the mean energy of the middle 80% of its filled states, over all its element's atoms, and its marks are the means around their 10% and 90% points. Its count includes its share of the bonds, so a formally empty shell has one too.", "Energies are from the Fermi level, and states are counted down to −17 eV. A shell may have gaps between its marks, so its centre is a mean and needn't be a level. Weight in a distant band can pull a mark far out, and the centre too.", "Densities of states are of both spins, and are converged to about 5%, except beside narrow peaks and in dips. Those at the Fermi level are averaged over about 0.1 eV, so beside a steep edge they take in its tail.", "The rest of the states lies in shells that aren't named, such as most elements' outer s, or in no orbital, as between the atoms. Most metals' empty p shells aren't projected on, so their neighbours' counts and shares take in part of that weight."], "structure": {"cell": {"a": 11.99, "b": 3.651, "c": 9.564, "beta": 102.59}, "sites": [["Nb", "4i", 0.0339, 0, 0.3486], ["Nb", "4i", 0.265, 0, 0.6339], ["Ga", "4i", 0.1605, 0, 0.8751], ["Ga", "4i", 0.1799, 0, 0.1466], ["Ga", "4i", 0.484, 0, 0.8679], ["Ge", "4i", 0.3945, 0, 0.4308]], "relaxed_in": "r²SCAN", "starting_structure": "a calculated one from the Alexandria database"}, "values": {"filled_shells": {"Nb 4d": {"electrons_per_atom": 4.4, "centre_eV": -2.3, "lower_mark_eV": -5.9, "upper_mark_eV": -0.6}, "Ga 4s": {"electrons_per_atom": 1.0, "centre_eV": -6.35, "lower_mark_eV": -9.8, "upper_mark_eV": -2.4}, "Ga 4p": {"electrons_per_atom": 2.0, "centre_eV": -3.49, "lower_mark_eV": -8.5, "upper_mark_eV": -0.8}, "Ge 4s": {"electrons_per_atom": 1.2, "centre_eV": -9.28, "lower_mark_eV": -11.1, "upper_mark_eV": -4.8}, "Ge 4p": {"electrons_per_atom": 2.7, "centre_eV": -3.57, "lower_mark_eV": -6.7, "upper_mark_eV": -1.5}}, "states_at_the_fermi_level_per_eV_per_atom": 0.41, "mean_states_per_eV_per_atom_in_ranges_from_the_fermi_level": {"−1.5 to 0 eV": 0.57, "−0.3 to 0 eV": 0.41, "0 to 0.3 eV": 0.36, "0 to 1.5 eV": 0.38}, "shares_at_the_fermi_level_percent": {"Nb 4d": 59, "Ga 4p": 28, "Ge 4p": 5, "Ga 4s": 4, "Ge 4s": 1, "the rest": 3}, "states_at_the_fermi_level_per_eV_per_atom_of_its_element": {"Nb 4d": 0.71, "Ga 4s": 0.033, "Ga 4p": 0.23, "Ge 4s": 0.032, "Ge 4p": 0.13}}, "ground_state": {"method": "r²SCAN", "program": "our DFT code", "energy_above_hull_meV_per_atom": 90, "magnetic_order": "none"}, "notes_on_the_results": {"notes": ["Within 1.5 eV of the Fermi level the density of states, per eV and atom and averaged over about 0.1 eV, is highest (0.85) at −1.20 eV. Within 1.5 eV of the Fermi level it is lowest (0.30) at +0.60 eV."]}, "run_times": {"this_property": ["Our DFT code, r²SCAN single point with density of states (12 atoms, 400 k-points, 2,527-point k-mesh for the density of states): 1.9 min on 16 vCPUs (Intel Xeon)."]}}